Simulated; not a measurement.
{"formula": "FeCu2Al4", "space_group": "I4/mmm", "property": "magnetic ground state among collinear orders", "method": {"name": "r²SCAN", "program": "dft", "known_error": "On metals of V to Ni other than oxides and halides in our tests, it told rightly whether a magnet has a net moment or is an antiferromagnet in 82 of 96, made strong magnets' net moments 14% too large on average, and gave moments to 13 of 22 that have no magnetic order. Its competing phases and elements may have used any of our builds. Put on one zero, their energies agreed within 0.13 meV per atom in nine of ten, but about one magnetic run in fifty ended in another state."}, "notes": ["The moments are spins alone, and a site's is that within a sphere whose radius is about 0.4 of its atom's shortest bond.", "r²SCAN puts the magnetic metals Cr, Fe and Co too low in energy beside many of their compounds, so one that has been made can seem unstable, most of all where that element is among its competing phases.", "Plain r²SCAN's moments in the antiferromagnetic metals that we tested were about right where the measured ones are large, but 1 to 2 μB too high where those are about 2 μB or less. Plain r²SCAN also gives moments, small or large, to many metals that have no magnetic order."], "caution": "Some of these results are doubtful; see the notes after them.", "structure": {"cell": {"a": 4.095, "c": 11.67}, "sites": [["Fe", "2a", 0, 0, 0], ["Cu", "4e", 0, 0, 0.2423], ["Al", "8g", 0, 0.5, 0.1155]], "relaxed_in": "r²SCAN", "starting_structure": "a calculated one from the Alexandria database"}, "values": {"magnetic_order": "antiferromagnetic", "kind_of_order_is_decided_in_this_method": true, "net_moment_μB_per_formula_unit": 0.0, "site_moments_μB": {"Fe": [1.63, -1.63]}, "list_of_orders": [{"order": "the ground state's order (spins opposed in all of the Fe–Fe pairs at 4.11 Å and half at 6.49 Å)", "energy_meV_per_magnetic_atom": -78}, {"order": "spins opposed in none of the Fe–Fe pairs at 4.11 Å and all at 6.49 Å", "energy_meV_per_magnetic_atom": -9.1}, {"order": "spins opposed in half of the Fe–Fe pairs at 4.11 Å and half at 6.49 Å", "energy_meV_per_magnetic_atom": -1.5}, {"order": "parallel spins", "energy_meV_per_magnetic_atom": 0}]}, "ground_state": {"method": "r²SCAN", "program": "dft", "energy_above_hull_meV_per_atom": 52}, "notes_on_the_results": {"notes": ["By their coarse meshes of k-points, the list's energies can be several meV off.", "The crystal lies 52 meV per atom above another structure of this formula, one built by analogy with a form of FeNi₂Al₄, in space group R-3m.", "Spins are opposed in all of the Fe–Fe pairs at 4.10 Å and in none at 5.79 Å. The spins form alternating (110) layers, 2.9 Å apart.", "This is the lowest state found from nine collinear starts. The list's distances and energies, per Fe, are from rougher runs with fewer k-points, on the structure relaxed from parallel spins. With the two compared states relaxed and with the full k-points, this state lies 78 meV per Fe below parallel spins. The list leaves out the state without moments, which lies at +197."]}}